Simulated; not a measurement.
{"formula": "Co6Ni5Ir", "space_group": "Cmmm", "property": "magnetic ground state among collinear orders", "method": {"name": "r²SCAN", "program": "dft", "known_error": "On metals of V to Ni other than oxides and halides in our tests, it told rightly whether a magnet has a net moment or is an antiferromagnet in 82 of 96, made strong magnets' net moments 14% too large on average, and gave moments to 13 of 22 that have no magnetic order. Its competing phases and elements may have used any of our builds. Put on one zero, their energies agreed within 0.13 meV per atom in nine of ten, but about one magnetic run in fifty ended in another state."}, "notes": ["The moments are spins alone, and a site's is that within a sphere whose radius is about 0.4 of its atom's shortest bond.", "A label such as Co1 counts that element's sites, in the structure's order.", "The values with spin–orbit coupling rest on a further run, with no atom moved and the spins started along c. All the others leave it out.", "Moments that are too large can reverse the polarisation's sign, as they do in iron.", "r²SCAN puts the magnetic metals Cr, Fe and Co too low in energy beside many of their compounds, so one that has been made can seem unstable, most of all where that element is among its competing phases.", "In our tests r²SCAN made most magnetic metals' net moments too large, a few by over half. A weak moment can be several times too large, and even a large one may not be real.", "The magnetic orders were compared without spin–orbit coupling, which is strong on Ir, and can change which is lowest."], "caution": "Some of these results are doubtful; see the notes after them.", "structure": {"cell": {"a": 3.564, "b": 10.273, "c": 7.235}, "sites": [["Co", "4k", 0, 0, 0.2445], ["Co", "8n", 0, 0.3312, 0.2461], ["Ni", "2b", 0.5, 0, 0], ["Ni", "4i", 0, 0.1667, 0], ["Ni", "4j", 0, 0.1715, 0.5], ["Ir", "2c", 0.5, 0, 0.5]], "relaxed_in": "r²SCAN", "starting_structure": "a calculated one from the Alexandria database"}, "values": {"magnetic_order": "ferromagnetic", "kind_of_order_is_decided_in_this_method": true, "net_moment_μB_per_formula_unit": 15.69, "magnetisation_T": 1.38, "site_moments_μB": {"Co1": 2.01, "Co2": 2.03, "Ni1": 0.82, "Ni2": 0.79, "Ni3": 0.74, "Ir": 0.74}, "spin_polarisation_at_fermi_level_percent": -55, "with_spin_orbit": {"sizes_of_spin_moments_μB": {"Co": 2.02, "Ni": 0.78, "Ir": 0.75}, "net_spin_moment_μB_per_formula_unit": 15.72}, "without_it_on_the_same_k_points": {"sizes_of_spin_moments_μB": {"Co": 2.03, "Ni": 0.79, "Ir": 0.77}, "net_spin_moment_μB_per_formula_unit": 15.82}, "list_of_orders": [{"order": "parallel spins", "energy_meV_per_magnetic_atom": 0}, {"order": "spins opposed in half of the Co2–Ni1 pairs at 2.49 Å and none of the Co1–Co2 pairs at 2.49 Å (0.2 μB on only 1/5 of the Ni and 0.1 μB on Ir)", "energy_meV_per_magnetic_atom": 112}, {"order": "spins opposed in all of the Ni3–Ni3 pairs at 2.40 Å, all of the Co2–Ni2 pairs at 2.45 Å, none of the Co1–Ni2 pairs at 2.46 Å, none of the Co2–Ni1 pairs at 2.49 Å and none of the Co1–Co2 pairs at 2.49 Å (0.3 to 0.9 μB on Ni)", "energy_meV_per_magnetic_atom": 124}]}, "ground_state": {"method": "r²SCAN", "program": "dft", "energy_above_hull_meV_per_atom": 21}, "notes_on_the_results": {"notes": ["By their coarse meshes of k-points, the list's energies can be several meV off.", "The polarisation is averaged over about 0.1 eV, and is negative since it favours the minority spin.", "This is the lowest state found from 51 collinear starts. The list's distances and energies, per Co or Ni atom, are from rougher runs with fewer k-points, on the structure relaxed from parallel spins. With the two compared states relaxed and with the full k-points, the best other state (spins opposed in half of the Co2–Ni2 pairs at 2.45 Å, half of Co1–Ni2 at 2.46 Å, half of Co2–Ni1 at 2.49 Å and none of Co1–Co2 at 2.49 Å) lies 107 meV per Co or Ni atom higher. The list leaves out further states, from +150 up.", "The best other state has relaxed into a structure that differs from the ground state's by a strain of up to 2.5% and shifts of up to 0.02 Å. A start with parallel spins that is relaxed from there reaches no clearly lower form."]}}